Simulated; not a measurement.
{"title": "The residual resistivity of Al3Zr (D023) with vacancies on sites of Zr, 12.0 for each 100 of all its sites, which is 48% of its Zr sites", "composition, at.%": {"Zr": 14.8, "Al": 85.2}, "the perfect crystal": "Al3Zr (D023), I4/mmm (139)", "series": ["The residual resistivity of Al3Zr (D023) with vacancies on sites of Zr", "The residual resistivity of Al3Zr (D023) with defects, about 12 for each 100 of all the crystal's sites", "The residual resistivity of aluminides with vacancies on sites of the other element, about 12 for each 100 of all the crystal's sites"], "method": "The Kubo–Greenwood formula, summed by our own script on the levels and velocities of plane-wave PAW DFT in VASP 6.6.1, in r²SCAN, PBEsol and LDA, all on structures that PBEsol relaxed at 400 eV on 2×2×2 k-points. Each method has one self-consistent run on each cell, on 8 other inequivalent k-points, at 400 eV, with a Gaussian smearing of 0.1 eV and the PBE PAW datasets Al and Zr_sv. The runs have no spin, and no moments were tried. A periodic cell conducts perfectly by itself, so each one's conductivity, as a mean over directions, was summed with an added scattering rate η of 0.1 to 0.5 eV (a Lorentzian's half width), and fitted to 1/(ρ + aη) + cη. The result is the cells' mean ρ, and the extrapolation is our own. The atoms are at rest, so it leaves out phonons, as well as grain boundaries, surfaces, spin–orbit coupling and localisation beyond the cell.", "structures found by": "Three supercells of different shapes each had 52 Zr and 156 Al sites. In each, 25 random Zr atoms were taken out. Each cell was shaken and relaxed on the learned potential PET-MAD, and PBEsol then relaxed its atoms and its cell. The disorder is frozen in, and wasn't annealed. We didn't calculate whether the crystal would hold so much, or would hold it in this form, so a real film may instead have other defects, clusters or a second phase.", "our tests": "We compared about 680 of our results with about 3 defects for each 100 sites, in PBEsol, with the dilute limit by another method and program, which they needn't match exactly. In hosts with ample carriers, about 530 defects with no spin gave a median of 0.99 times that limit, with four fifths between 0.78 and 1.22 times, and all between 0.3 and 2.5. Another 70 weak scatterers, whose limit is under 5 µΩ·cm, gave 0.8 to 2.3 times, and 34 that were run with spin 0.2 to 1.9. In semimetals and other hosts with few carriers, 46 gave 0.1 to 3.3 times. That leaves out the cases that we call unresolved and ten whose guests lay in another place, and no larger amount was compared. The functionals share these errors, so their spread is no bound on them.", "lab check": "This method narrowly passed its lab check on crystals. r²SCAN (or PBEsol, for three with moments) was off by a factor of 1.32 on average, where our limit for passing is 1.35, against the measured residual resistivities of 21 crystals with 2 to 26% of vacancies or solutes. It gave 0.6 to 1.3 times the measured value, but 3.5 times for one nitride whose perfect crystal is unstable. It put in the right order all ten pairs that differ only in amount, and whose measured values differ by over 20%. None had interstitials or exchanged atoms, and none was of NiAl, TiN, Ru, Mo, Rh or Ir.", "doubts": ["Some of these results are doubtful; see the notes after them."], "results": {"r²SCAN": {"the residual resistivity, in µΩ·cm": 146, "the same from each cell alone, µΩ·cm": [157, 140, 142], "the same from η of 0.2 to 0.6 eV, µΩ·cm": 147, "the same for the perfect crystal, which should give zero, µΩ·cm": 1.9, "states at the Fermi level, per eV and atom": 0.36, "the perfect crystal's states there": 0.24}, "PBEsol": {"the residual resistivity, in µΩ·cm": 140, "the same from each cell alone, µΩ·cm": [148, 133, 139], "the same from η of 0.2 to 0.6 eV, µΩ·cm": 141, "the same for the perfect crystal, which should give zero, µΩ·cm": 2.5, "states at the Fermi level, per eV and atom": 0.4, "the perfect crystal's states there": 0.26}, "LDA": {"the residual resistivity, in µΩ·cm": 139, "the same from each cell alone, µΩ·cm": [147, 132, 139], "the same from η of 0.2 to 0.6 eV, µΩ·cm": 140, "the same for the perfect crystal, which should give zero, µΩ·cm": 2.5, "states at the Fermi level, per eV and atom": 0.4, "the perfect crystal's states there": 0.26}}, "the methods' range, as % of their mean": 5, "the resistivity over the number of defects for each 100 of all the sites, µΩ·cm": {"r²SCAN": 12, "PBEsol": 12, "LDA": 12}, "each element's rough share of the states at the Fermi level within the atoms' spheres, in r²SCAN, %": {"Zr": 52, "Al": 48}, "the relaxed cells, in PBEsol": {"density, g/cm³": 3.3, "the perfect crystal's density, g/cm³": 4.19, "swelling over the perfect crystal with as many sites, % by volume (unsure by 0.5 points or more)": -5.2, "the largest principal strain of any cell against the perfect crystal, at equal volumes, % (unsure by up to 2 points)": 5.3, "rms move of the atoms from their sites, Å": 0.14, "shortest and typical distance from an atom of the first element to the nearest of the second, Å": {"Zr–Zr": [3.74, 3.9], "Zr–Al": [2.72, 2.77], "Al–Al": [2.61, 2.75]}}, "the first cell": {"vectors, Å": [[-7.969, -11.974, -0.001], [11.951, -7.981, 0.026], [0.027, -0.016, 16.299]], "atoms, Å": [["Al", 2.08, -16.01, 16.22], ["Al", 0.02, -13.98, 16.26], ["Al", 1.99, -15.96, 4.14], ["Al", 0.01, -13.98, 4.19], ["Al", -0.07, -15.99, 6.16], ["Al", -0.07, -16.01, 10.22], ["Al", 4.01, -18.01, 8.21], ["Al", 2.0, -15.89, 8.29], ["Al", 3.98, -18.03, 12.22], ["Al", 2.02, -15.97, 12.18], ["Al", 1.98, -18.02, 14.24], ["Al", 1.92, -18.08, 2.04], ["Al", 5.98, -16.0, 16.25], ["Al", 4.03, -14.02, 16.21], ["Al", 5.98, -15.94, 4.1], ["Al", 3.97, -13.97, 4.14], ["Al", 4.06, -15.85, 6.19], ["Al", 4.03, -15.91, 10.24], ["Al", -2.05, -12.0, 16.17], ["Al", -3.93, -9.94, 16.29], ["Al", -2.02, -11.96, 4.13], ["Al", -3.99, -10.0, 4.09], ["Al", -4.03, -12.08, 6.14], ["Al", -3.98, -12.01, 10.22], ["Al", 0.01, -13.93, 8.22], ["Al", -2.01, -11.99, 8.17], ["Al", 0.01, -13.95, 12.19], ["Al", -1.97, -11.92, 12.19], ["Al", -2.06, -13.97, 14.17], ["Al", -2.03, -13.99, 2.11], ["Al", 2.02, -11.95, 16.3], ["Al", -0.02, -9.87, 0.01], ["Al", 2.02, -11.95, 4.18], ["Al", -0.01, -9.98, 4.09], ["Al", 0.02, -11.9, 6.15], ["Al", 0.04, -11.88, 10.25], ["Al", 3.97, -13.9, 8.4], ["Al", 2.08, -11.69, 8.19], ["Al", 3.99, -13.94, 12.07], ["Al", 2.0, -11.94, 12.15], ["Al", 2.13, -14.04, 14.15], ["Al", 2.01, -13.96, 2.11], ["Al", 6.13, -11.99, 16.18], ["Al", 4.07, -9.96, 16.3], ["Al", 5.98, -12.05, 4.11], ["Al", 4.03, -9.99, 4.18], ["Al", 4.19, -12.02, 6.21], ["Al", 3.96, -11.78, 10.21], ["Al", 7.9, -13.97, 8.29], ["Al", 5.97, -12.09, 8.36], ["Al", 7.96, -13.95, 12.23], ["Al", 6.0, -11.98, 12.13], ["Al", 5.98, -13.97, 14.13], ["Al", 6.06, -14.08, 2.09], ["Al", -1.97, -4.04, 16.1], ["Al", 8.07, -10.01, 16.26], ["Al", -2.0, -4.03, 4.08], ["Al", 7.94, -10.04, 4.15], ["Al", 7.79, -12.05, 6.21], ["Al", 7.94, -11.96, 10.29], ["Al", -3.96, -9.97, 8.26], ["Al", 5.96, -15.83, 8.28], ["Al", -3.94, -10.04, 12.21], ["Al", 5.94, -15.98, 12.2], ["Al", -5.98, -10.01, 14.17], ["Al", -5.99, -10.0, 2.07], ["Al", -1.89, -7.98, 16.23], ["Al", -3.9, -6.09, 16.27], ["Al", -1.98, -7.98, 4.1], ["Al", -3.94, -6.01, 4.09], ["Al", -4.1, -7.85, 6.15], ["Al", -3.98, -7.96, 10.26], ["Al", 0.02, -9.97, 8.24], ["Al", -1.96, -8.06, 8.34], ["Al", 0.04, -9.94, 12.23], ["Al", -1.92, -8.01, 12.25], ["Al", -1.97, -10.0, 14.2], ["Al", -1.98, -9.84, 2.02], ["Al", 1.92, -7.97, 16.27], ["Al", 0.01, -6.02, 16.2], ["Al", 2.0, -7.99, 4.14], ["Al", -0.03, -5.95, 4.08], ["Al", 0.1, -8.12, 6.13], ["Al", 0.09, -8.1, 10.27], ["Al", 4.24, -9.98, 8.06], ["Al", 2.1, -8.2, 8.21], ["Al", 4.03, -9.97, 12.17], ["Al", 2.07, -7.99, 12.2], ["Al", 1.91, -9.86, 14.24], ["Al", 1.91, -9.88, 2.08], ["Al", 6.18, -8.03, 16.26], ["Al", 3.99, -5.96, 16.19], ["Al", 6.03, -7.96, 4.09], ["Al", 3.94, -5.98, 4.13], ["Al", 4.1, -7.97, 6.11], ["Al", 4.11, -8.01, 10.19], ["Al", 7.72, -10.0, 8.22], ["Al", 5.98, -7.96, 8.2], ["Al", 8.0, -9.98, 12.13], ["Al", 6.08, -7.99, 12.25], ["Al", 6.21, -9.99, 14.18], ["Al", 6.11, -9.91, 2.1], ["Al", 9.9, -8.02, 16.3], ["Al", 8.01, -6.07, 16.31], ["Al", 9.91, -7.99, 4.12], ["Al", 7.99, -5.95, 4.14], ["Al", 7.81, -7.97, 6.12], ["Al", 7.86, -7.99, 10.26], ["Al", 0.03, -2.0, 8.19], ["Al", 9.92, -8.14, 8.33], ["Al", 0.03, -2.12, 12.39], ["Al", 9.93, -8.02, 12.24], ["Al", 9.86, -10.02, 14.19], ["Al", 9.89, -9.87, 2.04], ["Al", 0.05, -5.98, 8.24], ["Al", -2.0, -3.87, 8.33], ["Al", 0.07, -6.0, 12.3], ["Al", -1.97, -3.94, 12.21], ["Al", -1.95, -6.0, 14.19], ["Al", -1.94, -6.15, 1.97], ["Al", 1.99, -4.02, 16.13], ["Al", -0.05, -1.99, 16.24], ["Al", 1.99, -4.01, 4.11], ["Al", -0.04, -2.0, 4.05], ["Al", 0.07, -3.89, 6.15], ["Al", 0.1, -3.82, 10.29], ["Al", 4.15, -5.98, 8.18], ["Al", 2.02, -3.85, 8.2], ["Al", 4.07, -5.98, 12.23], ["Al", 2.08, -3.99, 12.26], ["Al", 2.01, -6.03, 14.22], ["Al", 1.89, -6.06, 2.03], ["Al", 5.93, -4.0, 16.18], ["Al", -3.98, -14.03, 16.13], ["Al", 5.96, -4.01, 4.16], ["Al", -4.03, -13.99, 4.14], ["Al", 4.01, -4.01, 6.18], ["Al", 4.05, -4.01, 10.19], ["Al", 7.82, -5.98, 8.14], ["Al", -1.99, -15.94, 8.13], ["Al", 7.99, -5.99, 12.22], ["Al", 5.97, -4.01, 12.25], ["Al", 6.06, -6.04, 14.24], ["Al", 6.07, -6.07, 2.04], ["Al", -5.96, -12.02, 16.23], ["Al", 3.96, -18.05, 16.32], ["Al", -6.0, -11.99, 4.09], ["Al", 3.94, -17.92, 4.09], ["Al", 0.06, -0.13, 6.09], ["Al", 0.03, -0.22, 10.26], ["Al", -3.96, -14.01, 8.12], ["Al", -5.97, -12.15, 8.16], ["Al", -4.0, -13.96, 12.17], ["Al", -5.95, -12.03, 12.21], ["Al", 2.1, -2.03, 14.16], ["Al", 1.9, -1.93, 2.06], ["Zr", -0.02, -15.92, 1.95], ["Zr", 0.07, -15.94, 14.33], ["Zr", 2.02, -17.99, 10.1], ["Zr", 2.03, -18.0, 6.28], ["Zr", 3.97, -15.96, 1.91], ["Zr", -3.98, -12.0, 1.91], ["Zr", -1.98, -13.94, 10.14], ["Zr", -0.03, -12.02, 1.96], ["Zr", 0.07, -11.99, 14.32], ["Zr", 2.01, -13.92, 6.34], ["Zr", 4.02, -11.95, 1.97], ["Zr", 3.99, -11.93, 14.3], ["Zr", 7.98, -12.05, 1.95], ["Zr", -5.99, -10.04, 10.12], ["Zr", -6.0, -9.97, 6.22], ["Zr", -4.0, -8.02, 14.26], ["Zr", -2.06, -9.93, 6.26], ["Zr", 4.01, -7.99, 1.96], ["Zr", 4.06, -8.06, 14.3], ["Zr", 9.87, -9.99, 6.27], ["Zr", -1.88, -5.96, 10.19], ["Zr", -1.95, -6.0, 6.3], ["Zr", -0.02, -3.95, 1.89], ["Zr", 2.03, -5.98, 10.14], ["Zr", 1.95, -6.02, 6.29], ["Zr", 3.97, -4.02, 1.96], ["Zr", 11.97, -8.0, 14.32]]}, "notes_on_the_results": {"doubts": ["A cell changed its shape by 5%, which a film's surroundings might not allow."]}, "run_times": ["relaxations with the learned potential PET-MAD, and not DFT, 4 runs (183 to 208 atoms): 34 to 49 s each on 4 vCPUs (AMD EPYC, Intel Xeon).", "PBEsol relaxation, in VASP, 4 runs (183 to 208 atoms): 794 to 1,438 s each on 32 vCPUs (AMD EPYC, Intel Xeon).", "r²SCAN single point with optical matrix elements, in VASP, 6 runs (183 to 208 atoms): 1,238 to 2,415 s each on 32 vCPUs (AMD EPYC, Intel Xeon).", "PBEsol single point with optical matrix elements, in VASP, 6 runs (183 to 208 atoms): 498 to 1,251 s each on 32 vCPUs (AMD EPYC).", "LDA single point with optical matrix elements, in VASP, 6 runs (183 to 208 atoms): 791 to 1,327 s each on 32 vCPUs (AMD EPYC, Intel Xeon)."]}